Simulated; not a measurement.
{"material": "amorphous Al₄₇B₂₉Ti₂₄ oxide", "family": "silicate glasses and oxynitrides", "design": {"base": "Al", "second": "Ti", "second_percent": 24, "third": "B", "third_percent": 29, "fourth": null, "fourth_percent": 0, "nitrogen": 0}, "nominal_atomic_percent": {"Al": 17.94, "B": 11.07, "O": 61.83, "Ti": 9.16}, "method": "One cell of this glass, which learned potentials quenched from the melt and DFT then relaxed. One cell's values scatter about the glass's. Springs kept the hot anions from pairing. So fast a quench leaves more disorder than a real glass has, and the composition may really crystallise or unmix. VASP then calculated the cells in r²SCAN+rVV10 at one k-point, without spin. A cell counts as relaxed if no force is over 0.15 eV/Å. A learned potential proposes how the ions follow a strain or a field, and directions in which it slides are pinned. That can leave one cell's modulus a fifth too high. The moduli are Voigt's averages, an upper bound. Neighbours are counted within 1.32 times the cation's usual distance to its three nearest anions, and their means are over the cations. The mean bond length averages each kind of bond's median. The formation energy is from the elements' crystals and molecules, whose runs had their own cutoff and k-meshes, with no correction. The electrons' responses are plain r²SCAN's. The spectrum is of independent electrons on a finer mesh, with the empty bands raised by HSE06's shift. Tauc's line is fitted where α is 30,000 to 200,000 per cm, and no gap is given where it ends well below the cells' lowest transitions. The index is at 633 nm, from ε∞ in a finite field, with that spectrum's dispersion.", "check_against_measurements": {"summary": "Against measurements on dense films and bulk glasses of oxides and oxynitrides, this method's mean error, and its root-mean-square error in a change, were: density 1% low and 5% (45 cases); Young's modulus 18% low and 21% (29 cases); index 1% high and 3% (34 cases); dielectric constant κ 3% low and 37% (76 cases); Tauc gap 13% low and 23% (31 cases, and 1 with no value). Over amorphous materials of all sorts, they were 1% high and 2% for 50 bond lengths, and 1% high and 13% for 53 coordination numbers. No formation energy or thermal conductivity was compared.", "properties": {"density": {"bar": "met", "least_change_taken_as_resolved": "12%"}, "Young's modulus": {"bar": "missed, with an error in a change of 21% (23% among films), against a bar of 11% and 64% for predicting no change", "least_change_taken_as_resolved": "26%"}, "refractive index": {"bar": "missed, with an error in a change of 4.1% among films, against a bar of 3.5% and 19% for predicting no change", "least_change_taken_as_resolved": "7%"}, "dielectric constant κ": {"bar": "missed, with an error in a change of 37% (45% among films), against a bar of 15% and 90% for predicting no change", "least_change_taken_as_resolved": "57%"}, "Tauc gap": {"bar": "missed, with an error in a change of 23%, against a bar of 9% and 39% for predicting no change", "least_change_taken_as_resolved": "26%"}, "mean bond length": {"bar": "missed, with an error in a change of 2.7% among films, against a bar of 2% and 22% for predicting no change", "least_change_taken_as_resolved": "4%"}, "mean coordination number": {"bar": "missed, with an error in a change of 13% (15% among films), against a bar of 10% and 69% for predicting no change", "least_change_taken_as_resolved": "17%"}}}, "atoms_in_the_cell": {"Al": 17, "B": 11, "O": 60, "Ti": 9}, "density_g_per_cm3": 3.111, "youngs_modulus_gpa": 116.263, "mean_coordination": 4.378, "mean_bond_length_angstrom": 1.753, "formation_energy_ev_per_atom": -3.01, "static_dielectric_constant": 10.732, "refractive_index": 1.834, "tauc_gap_ev": 4.321, "bulk_modulus_gpa": 85.141, "shear_modulus_gpa": 45.686, "electronic_dielectric_constant": 3.263, "hse06_gap_between_levels_at_gamma_ev": 4.261, "failures": [], "structure_from_the_learned_potential": {"cubic_cell_side_angstrom": 10.15, "positions_angstrom": {"Al": [[5.912, 8.46, 7.403], [0.402, 3.922, 3.252], [7.092, 0.915, 3.399], [3.073, 2.727, 7.842], [6.768, 4.194, 3.117], [6.028, 1.104, 6.935], [2.338, 9.698, 4.067], [0.232, 7.061, 3.782], [0.253, 6.178, 8.407], [1.955, 2.959, 0.144], [2.776, 2.834, 4.837], [8.012, 0.518, 0.611], [7.618, 8.208, 2.289], [5.442, 3.715, 5.878], [3.468, 7.506, 4.241], [6.841, 6.944, 10.094], [0.252, 3.272, 7.289]], "B": [[6.32, 4.623, 9.842], [1.167, 9.746, 6.707], [9.92, 5.253, 5.691], [0.588, 8.811, 2.145], [8.609, 2.542, 1.655], [0.584, 1.316, 2.263], [6.844, 2.274, 9.631], [7.722, 2.844, 7.27], [5.046, 6.41, 6.328], [4.429, 1.237, 3.519], [3.547, 9.582, 6.659]], "O": [[4.608, 2.351, 6.916], [2.109, 3.97, 3.664], [4.031, 9.463, 0.402], [0.411, 5.173, 6.905], [3.6, 6.787, 0.229], [2.507, 4.448, 1.078], [9.39, 6.481, 5.193], [6.943, 2.562, 6.115], [8.297, 0.439, 4.522], [6.645, 4.695, 4.814], [5.548, 0.949, 4.221], [1.918, 6.584, 8.832], [7.246, 9.923, 2.037], [8.599, 3.796, 7.541], [7.155, 7.867, 3.929], [4.424, 7.317, 7.343], [3.696, 8.887, 3.041], [5.34, 4.444, 2.156], [8.068, 2.34, 0.291], [9.646, 1.8, 6.63], [9.592, 8.36, 2.828], [2.394, 9.914, 7.326], [4.341, 3.566, 4.466], [0.065, 9.304, 7.267], [0.443, 2.053, 3.589], [9.033, 7.181, 8.202], [4.769, 9.893, 7.25], [1.105, 10.039, 2.609], [9.328, 1.244, 1.794], [3.503, 9.032, 5.422], [1.463, 1.945, 1.427], [0.401, 5.741, 2.598], [5.605, 5.727, 9.458], [3.323, 1.963, 9.526], [0.165, 5.57, 10.112], [7.533, 5.066, 0.183], [1.702, 7.794, 4.274], [8.346, 7.31, 0.918], [7.475, 2.57, 2.706], [7.17, 9.741, 6.997], [4.983, 5.115, 6.895], [9.429, 3.67, 1.835], [3.152, 1.207, 4.128], [9.86, 4.185, 4.889], [1.984, 2.856, 6.392], [6.515, 7.012, 6.379], [3.382, 6.43, 2.689], [6.727, 8.196, 8.917], [5.935, 3.356, 9.714], [1.098, 10.112, 5.339], [4.596, 6.502, 5.011], [1.133, 3.015, 8.772], [4.478, 1.569, 2.185], [3.303, 4.323, 8.571], [6.247, 0.999, 10.081], [7.166, 1.969, 8.24], [5.989, 7.601, 1.449], [1.291, 8.011, 1.313], [7.889, 5.557, 2.892], [8.904, 9.747, 9.654]], "Ti": [[4.458, 1.013, 0.452], [8.955, 5.575, 1.338], [7.39, 6.436, 4.872], [9.789, 1.14, 5.042], [4.221, 8.004, 1.484], [8.578, 8.932, 8.124], [1.81, 6.276, 0.672], [3.834, 5.952, 8.577], [3.658, 4.629, 2.687]]}}, "structure_relaxed_by_dft": {"cubic_cell_side_angstrom": 10.166, "positions_angstrom": {"Al": [[5.937, 8.467, 7.411], [0.402, 3.933, 3.255], [7.12, 0.913, 3.407], [3.092, 2.731, 7.853], [6.775, 4.193, 3.133], [6.052, 1.104, 6.968], [2.33, 9.721, 4.071], [0.212, 7.084, 3.786], [0.259, 6.179, 8.41], [1.968, 2.976, 0.144], [2.778, 2.836, 4.841], [8.044, 0.514, 0.61], [7.628, 8.228, 2.291], [5.453, 3.713, 5.896], [3.453, 7.524, 4.249], [6.838, 6.952, 10.125], [0.259, 3.276, 7.306]], "B": [[6.314, 4.617, 9.891], [1.173, 9.786, 6.722], [9.932, 5.248, 5.695], [0.594, 8.829, 2.138], [8.63, 2.546, 1.658], [0.596, 1.323, 2.26], [6.85, 2.27, 9.656], [7.737, 2.859, 7.284], [5.049, 6.414, 6.34], [4.433, 1.234, 3.507], [3.56, 9.602, 6.66]], "O": [[4.626, 2.347, 6.936], [2.113, 3.991, 3.68], [4.044, 9.487, 0.397], [0.416, 5.173, 6.91], [3.6, 6.806, 0.224], [2.501, 4.474, 1.083], [9.403, 6.479, 5.193], [6.959, 2.566, 6.129], [8.319, 0.442, 4.538], [6.647, 4.698, 4.83], [5.56, 0.944, 4.195], [1.925, 6.57, 8.841], [7.275, 9.944, 2.041], [8.622, 3.811, 7.548], [7.197, 7.883, 3.938], [4.441, 7.331, 7.372], [3.691, 8.902, 3.04], [5.345, 4.461, 2.177], [8.079, 2.338, 0.297], [9.678, 1.8, 6.651], [9.606, 8.374, 2.813], [2.411, 9.96, 7.333], [4.35, 3.558, 4.481], [0.075, 9.338, 7.291], [0.453, 2.068, 3.585], [9.06, 7.184, 8.188], [4.798, 9.903, 7.23], [1.111, 10.058, 2.613], [9.353, 1.249, 1.791], [3.489, 9.043, 5.427], [1.473, 1.955, 1.42], [0.382, 5.75, 2.613], [5.604, 5.725, 9.502], [3.328, 1.97, 9.536], [0.153, 5.607, 10.128], [7.539, 5.06, 0.204], [1.686, 7.821, 4.26], [8.346, 7.314, 0.924], [7.492, 2.574, 2.718], [7.2, 9.762, 7.03], [4.998, 5.116, 6.917], [9.447, 3.681, 1.834], [3.156, 1.212, 4.126], [9.873, 4.177, 4.894], [1.997, 2.864, 6.406], [6.506, 7.027, 6.361], [3.378, 6.444, 2.693], [6.749, 8.184, 8.926], [5.929, 3.345, 9.769], [1.096, 10.148, 5.351], [4.548, 6.497, 5.036], [1.135, 3.05, 8.794], [4.466, 1.569, 2.168], [3.329, 4.318, 8.6], [6.265, 0.979, 10.096], [7.17, 1.99, 8.259], [5.986, 7.622, 1.459], [1.303, 8.022, 1.311], [7.89, 5.563, 2.903], [8.93, 9.737, 9.683]], "Ti": [[4.472, 1.018, 0.439], [8.967, 5.583, 1.342], [7.407, 6.435, 4.868], [9.809, 1.167, 5.046], [4.213, 8.022, 1.483], [8.611, 8.942, 8.14], [1.811, 6.293, 0.662], [3.852, 5.953, 8.594], [3.656, 4.644, 2.707]]}}, "run_times": ["melt and quench on the learned potential PET-MAD-S 1.6 (with VASP's single points, to correct its pressure), 6 runs (97 to 102 atoms): 7,481 to 9,728 s each on 4 vCPUs (AMD EPYC).", "r²SCAN+rVV10 relaxation in VASP, 6 runs (97 to 102 atoms): 262 to 1,343 s each on 16 vCPUs (AMD EPYC).", "r²SCAN response to a field in VASP, 4 runs (97 to 102 atoms): 789 to 1,622 s each on 16 vCPUs (AMD EPYC, Intel Xeon).", "r²SCAN response to a field in VASP (again, by damped steps, as the Born charges had missed their sum rule) (97 atoms): 1,336 s on 16 vCPUs (AMD EPYC).", "r²SCAN+rVV10 force constants in VASP, 4 runs (97 to 102 atoms): 421 to 780 s each on 16 vCPUs (AMD EPYC).", "r²SCAN+rVV10 elastic constants in VASP, 5 runs (97 to 102 atoms): 636 to 1,580 s each on 16 vCPUs (AMD EPYC, Intel Xeon).", "HSE06 levels in VASP, 4 runs (97 to 102 atoms): 123 to 207 s each on 16 vCPUs (AMD EPYC).", "r²SCAN optical spectrum in VASP, 4 runs (97 to 102 atoms): 480 to 711 s each on 16 vCPUs (AMD EPYC).", "r²SCAN+rVV10 elastic constants in VASP, with no result: 1,487 s on 16 vCPUs (AMD EPYC)."]}